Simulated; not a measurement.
{"formula": "TaO(AsO4)", "space_group": "P4/n", "property": "large polarons", "method": {"name": "r²SCAN, by Fröhlich's model and Feynman's solution of it, from the band masses, the Born charges and the vibrations at Γ", "program": "dft", "known_error": "In our tests on six simple semiconductors and halides, the electrons' coupling lay within 20% of the value that follows from measurements in five (listed by Devreese, arXiv:cond-mat/0004497) and was half of it in CuCl (whose measured phonon we took from memory), and holes, edges of d or f bands and compounds of Pb, Bi or Po weren't tested."}, "notes": ["Spin–orbit coupling is left out. Where an edge is made of the levels of Ta or As, other than s levels, it can change that carrier's mass severalfold, and the other values change with the mass.", "Masses are in electron masses, at the polar phonons' energy from each band edge, and α is the Fröhlich coupling. The model leaves out short-range forces, which can trap a carrier whatever its α.", "Here k is in the reciprocal vectors of the cell that is given.", "The remaining notes are on the crystal's structure and ground state.", "In a wide-gap oxide of Ti, V, Nb, Ta, Mo or W, the gap in r²SCAN is typically 0 to 15% below the measured edge of absorption, by our tests."], "caution": "The crystal's structure or ground state is in some doubt; see the notes after the results.", "structure": {"origin_choice": 2, "cell": {"a": 6.61, "c": 3.969}, "sites": [["Ta", "2c", 0.25, 0.25, 0.2747], ["As", "2a", 0.25, 0.75, 0], ["O", "2c", 0.25, 0.25, 0.7348], ["O", "8g", 0.0458, 0.7004, 0.7638]], "relaxed_in": "r²SCAN", "starting_structure": "a calculated one from the Open Quantum Materials Database"}, "values": {"electron_frohlich_coupling": 2.17, "electron_polaron_binding_meV": 177, "electron_polaron_mass_m_e": 1.2, "hole_frohlich_coupling": 5.56, "hole_polaron_binding_meV": null, "hole_polaron_mass_m_e": null, "mean_longitudinal_polar_phonon_meV": 79}, "ground_state": {"method": "r²SCAN", "program": "dft", "energy_above_hull_meV_per_atom": 15, "magnetic_order": "none"}, "notes_on_the_results": {"notes": ["ε∞ is 4.02 and ε₀ is 14.6, and 1/ε∞ − 1/ε₀, as a mean over directions, is 0.180. The longitudinal polar modes that screen most lie between 40 and 126 meV. One mean stands for them only roughly.", "Electrons, at Γ: the conductivity mass is 0.73, and α uses ⟨√m⟩² = 0.81. Summed over the polar modes, α is 2.17, and with a mean phonon of 79 meV the length √(ħ/2mω) is 7.7 Å. The polaron is bound by 177 meV, and its mass is 1.2. With the band's anisotropy, the coupling adds to the polaron's mass, to first order, as α = 2.65 would in a round band. By direction and band, the masses run from about 0.48 to 3.8 or more, so one mass stands for them only roughly.", "Holes, at a point near k = (0.44, 0.07, 0.5): the conductivity mass is 4.5, and α uses ⟨√m⟩² = 5.1, over 2 bands. Summed over the polar modes, α is 5.56, and with a mean phonon of 78 meV the length √(ħ/2mω) is 3.1 Å. The polaron is bound by 480 meV, and its mass is 36. With the band's anisotropy, the coupling adds to the polaron's mass, to first order, as α = 6.98 would in a round band. The bands' mixing, which is left out, would make the polaron heavier. By direction and band, the masses run from about 2.0 to 26 or more, so one mass stands for them only roughly. The polaron's binding and mass count as no value, since so strongly coupled a carrier may well trap itself and hop, which a large polaron's model doesn't describe.", "Each band within 0.12 eV of an edge is calculated out to 0.4 Å⁻¹ from it, and interpolated smoothly between the calculated directions. The conductivity mass is from the carriers' mean squared speed in those bands, by Boltzmann's weights. Their kT is set to two fifths of the phonons' energy, so that a parabolic band's current would be carried at that energy.", "For the coupling and the range of masses, a band is taken as a parabola in each direction, which understates α and the polaron's mass where it flattens further out. Where it doesn't reach the phonons' energy, the parabola is fitted where it comes nearest to that, and is rough. In the coupling, a split-off band counts by its Boltzmann factor at 300 K, or is left out if it's over 0.04 eV away and flat in some direction. A polaron's mass is the conductivity mass times the factor that Feynman's whole solution gives for the ellipsoid that best fits its band.", "The remaining notes are on the crystal's structure and ground state.", "The crystal lies 15 meV per atom above another structure of this formula, one from our own calculations in space group Cmc2_1."]}, "run_times": {"this_property": ["r²SCAN DFPT Γ-point phonons, permittivity and Born charges with their ground state (14 atoms, 48 k-points, further k-points of its own for the field's response): 21 s on 16 vCPUs (AMD EPYC).", "r²SCAN single point with band energies (14 atoms, 48 k-points, bands at 49 k-points): 18 s on 4 vCPUs (Intel Xeon).", "r²SCAN single point with band energies (14 atoms, 48 k-points, bands at 197 k-points): 8 s on 16 vCPUs (Intel Xeon).", "Together these used 8.9 vCPU-minutes."]}}